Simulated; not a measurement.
{"material": "Fm-3m ZrO₂(111), distorted by relaxation, on I4₁/amd Mo₂N(001)", "what": "A dielectric film's permittivity, and the inverse capacitance of its ideal interface, calculated in r²SCAN+rVV10", "check_against_measurements": "The interface capacitance from this method failed its check against measurements, so it is only an ideal, abrupt interface's and shouldn't be taken for a real device's. On six measured capacitors it did worse than guessing, being about 60 m²/F too low for two of amorphous Al₂O₃, for which sapphire stood in, and from 7 too low to 9 too high for the others. The permittivities were far better than guessing, but also missed the bars that were set beforehand: the static one through a few crystals with soft modes, and the electronic one narrowly.", "cell": {"method": "Both lattices are from r²SCAN+rVV10 in VASP, and the electrode is strained to fit the film. This is the pair's smallest fit, whose faces needn't be those that would grow. The learned potential PET-MAD, with D3's dispersion, relaxed 32 placings and chose the endings and how the two lie. r²SCAN+rVV10 in our DFT code then relaxed the stack to 0.01 eV/Å, within any symmetry that it nearly had, and with the electrode's last 3 Å held where that potential left it. The DFT runs have no spin. It wasn't searched for unstable modes, and nothing tests whether the two would react.", "film": {"bulk_lattice_lengths_A": [5.081, 5.081, 5.081], "atoms": 120, "thickness_between_outer_atoms_A": 22.5, "plane_at_the_interface_before_relaxing": "5 O"}, "electrode": {"bulk_lattice_lengths_A": [4.255, 4.255, 7.913], "atoms": 54, "thickness_between_outer_atoms_A": 10.2, "plane_at_the_interface_before_relaxing": "6 Mo and 3 N", "strain_in_the_plane": "+3.4% and −0.5%"}, "shortest_distance_across": "2.03 Å, from the electrode's Mo to the film's O"}, "warnings": ["Some of these results are doubtful; see the notes after them."], "definitions": "The permittivity is along the film's normal. For a film of thickness t, 1/C per area is t/(ε ε₀) plus this one interface's inverse capacitance, and a capacitor's other interface adds its own. t counts from where the film would begin if all its atoms had the density of its middle, and each Å by which that plane is moved into the film adds 11.29/ε m²/F. A negative value only means that the film acts thinner than t. The added oxide thickness is the same quantity in Å of SiO₂. The electrode's imperfect screening is included. A small part of that, the Fermi level's rise within its bands, was worked out from its levels outside the program. Here t counts from 1.14 Å above the electrode's highest atom. Our DFT code's own output counts t from the input's dielectric_boundary, midway between the two sides, and lacks that small part, so it prints another value.", "with_relaxed_ions": {"method": "r²SCAN+rVV10, on 5×3 k-points with 0.15 eV of Gaussian smearing. A charged sheet over the film draws in 3×10¹² electrons per cm², and the values come from a straight line through the potential's change in the film. The ions relax in its field, at 0 K, with the film free along its normal and in shear but clamped in its plane. Constant forces cancel those that the first relaxation left.", "program": "Our DFT code (PAW, 500 eV)", "known_error": "The permittivity was a median of 4% from measurements at room temperature, on 39 crystals, but four of the five measured above 30 came out 18 to 110% too high. The inverse capacitance failed its check, and in trials on about 40 stacks a thicker film, a tighter relaxation or an electrode's finer k-mesh moved it by up to 0.8 m²/F, but for one that then fell into another structure.", "warnings": ["Some of these results are doubtful; see the notes after them."], "errors_from_the_lines_bend_and_any_leak_alone": {"permittivity": 0.3, "inverse_capacitance_m2_per_F": 0.02}, "static_permittivity": 39.1, "inverse_interface_capacitance_m2_per_F": -0.6, "added_oxide_thickness_A": -0.2, "notes_on_the_results": {"warnings": ["So high a permittivity rests on a soft mode, and is very sensitive to the lattice and the temperature."]}}, "with_frozen_ions": {"method": "r²SCAN+rVV10, on 5×3 k-points with 0.15 eV of Gaussian smearing. A charged sheet over the film draws in 3×10¹² electrons per cm², and the values come from a straight line through the potential's change in the film. The ions are frozen.", "program": "Our DFT code (PAW, 500 eV)", "known_error": "The permittivity was 5% too high on average, against 36 measured crystals. This inverse capacitance wasn't compared with measurements. A k-mesh twice as fine moved it by up to 0.3 m²/F on ten electrodes. VASP repeated it within 0.5 on five of the six stacks that had a value in both codes.", "errors_from_the_lines_bend_and_any_leak_alone": {"permittivity": 0.009, "inverse_capacitance_m2_per_F": 0.05}, "electronic_permittivity": 5.25, "inverse_interface_capacitance_m2_per_F": -1.2, "added_oxide_thickness_A": -0.4}, "bulk_crystal": {"method": "The dielectric response of the film's bulk crystal in r²SCAN+rVV10, along the film's normal, at 0 K and in a fixed cell", "program": "our DFT code", "known_error": "Against measurements, the electronic value was 5% too high on average (41 crystals). The static one was a median of 5% off (43), but up to 60% too high where a mode is soft, and over three times too high in rutile.", "pressure_at_this_lattice_GPa": -0.4, "static_permittivity": 37.8, "electronic_permittivity": 5.33}, "structure": {"about": "As relaxed above. The first 120 atoms are the film's.", "cell_in_the_plane_A": [[0.0, 6.223], [-8.982, -3.111]], "symbols": "O Zr O O Zr O O Zr O O Zr O O Zr O O Zr O O Zr O O Zr O O Zr O O Zr O O Zr O O Zr O O Zr O O Zr O O Zr O O Zr O O Zr O O Zr O O Zr O O Zr O O Zr O O Zr O O Zr O O Zr O O Zr O O Zr O O Zr O O Zr O O Zr O O Zr O O Zr O O Zr O O Zr O O Zr O O Zr O O Zr O O Zr O O Zr O O Zr O O Zr O Mo N Mo Mo N Mo Mo N Mo Mo N Mo Mo N Mo Mo N Mo Mo N Mo Mo N Mo Mo N Mo Mo N Mo Mo N Mo Mo N Mo Mo N Mo Mo N Mo Mo N Mo Mo N Mo Mo N Mo Mo N Mo", "positions_A": "-5.46 0.96 40.11; -7.26 1.92 39.43; -7.25 -0.32 38.72; -7.25 1.77 37.31; -7.25 -0.16 36.48; -5.44 1.00 35.64; -7.26 -0.31 34.37; -5.45 0.90 33.52; -7.25 1.77 32.90; -5.46 1.06 31.20; -7.25 1.94 30.58; -7.25 -0.29 29.96; -7.26 1.80 28.48; -7.25 -0.11 27.63; -5.42 1.10 26.78; -7.23 -0.24 25.55; -5.46 0.97 24.69; -7.26 1.85 24.08; -5.51 1.12 22.38; -7.25 2.06 21.77; -7.19 -0.31 20.98; -7.07 1.92 19.75; -7.19 -0.04 18.81; -5.40 1.09 17.97; -1.91 0.82 40.16; -3.63 1.89 39.40; -3.69 -0.25 38.67; -3.63 1.83 37.27; -3.63 -0.18 36.49; -1.84 0.85 35.76; -3.63 -0.24 34.31; -1.87 0.88 33.53; -3.68 1.85 32.84; -1.89 0.87 31.34; -3.64 1.94 30.58; -3.68 -0.21 29.89; -3.63 1.88 28.44; -3.64 -0.11 27.63; -1.85 0.92 26.91; -3.62 -0.18 25.47; -1.84 0.97 24.67; -3.68 1.90 23.97; -1.82 0.96 22.51; -3.65 2.00 21.77; -3.64 -0.07 21.13; -3.70 1.99 19.59; -3.66 -0.22 18.37; -1.91 1.02 18.01; -3.60 3.90 40.18; -5.46 -1.22 39.31; -5.44 3.05 38.55; -5.47 -1.09 37.13; -5.46 2.94 36.46; -3.68 3.91 35.79; -5.46 3.10 34.16; -3.64 3.99 33.53; -5.44 -1.03 32.68; -3.63 3.93 31.37; -5.45 -1.15 30.57; -5.44 3.15 29.73; -5.47 -0.98 28.26; -5.44 3.03 27.63; -3.68 3.98 26.97; -5.45 3.19 25.30; -3.64 4.07 24.68; -5.47 -0.96 23.83; -3.61 4.04 22.57; -5.36 -1.02 21.73; -5.40 3.24 21.00; -5.31 -1.05 19.37; -5.51 3.04 18.93; -3.74 3.86 17.73; -7.26 -2.37 40.22; -0.06 1.88 39.32; -9.07 3.03 38.56; -9.03 -1.11 37.15; -0.06 6.05 36.46; -7.25 -2.39 35.84; -0.05 -0.03 34.17; -7.25 -2.23 33.53; -0.09 2.06 32.69; -7.25 -2.37 31.43; -0.07 1.96 30.57; -0.09 0.02 29.74; -0.05 2.11 28.27; -0.08 -0.08 27.62; -7.24 -2.34 27.01; -0.05 0.09 25.34; -7.25 -2.14 24.68; -0.09 2.19 23.85; -7.37 -2.29 22.59; -0.06 2.05 21.68; -0.15 0.11 20.77; -0.14 2.36 19.41; -0.16 -0.03 18.65; -7.38 -2.12 18.19; -9.03 0.94 40.12; -1.88 4.99 39.38; -1.82 2.90 38.64; -1.89 4.98 37.24; -1.88 2.93 36.48; -9.07 0.98 35.65; -1.89 2.92 34.28; -0.07 4.01 33.51; -1.84 5.01 32.80; -0.05 4.15 31.23; -1.87 5.06 30.58; -1.83 2.96 29.86; -1.88 5.05 28.39; -1.88 3.00 27.64; -0.09 4.19 26.78; -1.92 3.00 25.45; -0.08 4.10 24.68; -1.79 5.09 23.94; -9.00 1.10 22.29; -1.86 5.17 21.70; -1.91 3.04 21.04; -1.96 5.04 19.44; -2.02 2.98 18.90; -8.44 1.35 17.85; -3.49 -0.45 6.27; -2.00 4.21 6.00; -3.38 2.55 6.33; -4.95 4.17 8.01; -3.42 -0.54 8.24; -4.95 1.04 8.14; -3.45 2.61 9.98; -4.94 4.15 10.13; -3.45 -0.50 10.32; -1.95 4.15 11.91; -3.48 2.64 12.06; -1.98 1.09 12.20; -3.43 -0.44 14.07; -1.97 4.19 13.97; -3.53 2.58 14.17; -4.95 4.17 15.78; -3.63 -0.29 16.17; -5.28 1.18 15.92; -0.50 2.67 6.27; -7.99 -2.01 6.00; -0.39 5.66 6.33; -1.96 1.06 8.01; -0.43 2.57 8.24; -1.95 4.15 8.14; -0.45 5.71 10.05; -1.95 1.04 10.12; -0.46 2.62 10.32; -7.95 -2.05 11.91; -0.49 5.76 12.14; -7.99 1.10 12.19; -0.50 2.60 14.08; -7.98 -2.04 13.98; -0.58 5.84 14.25; -1.94 1.14 15.89; -0.62 2.76 16.16; -2.29 4.23 16.00; -6.49 2.67 6.27; -4.99 1.10 6.00; -6.38 -0.57 6.33; -7.95 1.06 8.01; -6.41 2.57 8.24; -7.94 -2.07 8.14; -6.45 -0.51 10.01; -7.93 1.04 10.11; -6.45 2.63 10.33; -4.95 1.05 11.85; -6.47 -0.47 12.10; -4.98 4.21 12.23; -6.47 2.62 13.99; -4.96 1.05 13.88; -6.52 -0.41 14.19; -8.12 1.15 15.86; -6.58 2.78 16.06; -7.95 -1.87 16.05"}, "notes_on_the_results": {"warnings": ["In the film's middle, bonds have changed by 0.07 Å rms and the spacing by +0.5%. So it is no longer quite the named crystal."]}, "run_times": ["structure search with the learned potential PET-MAD and D3 (174 atoms): 425 s on 16 vCPUs (AMD EPYC).", "r²SCAN+rVV10 relaxation of the stack in our DFT code (174 atoms): 1,000 s on 32 vCPUs (AMD EPYC).", "r²SCAN+rVV10 gating of the stack with frozen ions in our DFT code (174 atoms): 715 s on 32 vCPUs (AMD EPYC).", "r²SCAN+rVV10 gating of the stack with relaxed ions in our DFT code (174 atoms): 5,801 s on 60 vCPUs (Intel Xeon).", "r²SCAN+rVV10 dielectric response of the bulk crystal in our DFT code (3 atoms): 14 s on 16 vCPUs (AMD EPYC)."]}